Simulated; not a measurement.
{"formula": "YAlO3", "space_group": "P6_3/mmc", "property": "the gap in a hybrid whose exact exchange follows the crystal's screening at every distance", "method": {"name": "a range-separated dielectric-dependent hybrid, starting from the crystal as relaxed in r²SCAN", "program": "dft", "run_in": "DD-RSH-CAM with spin–orbit coupling", "in_general": "DD-RSH-CAM (Chen et al., 2018, Phys. Rev. Materials 2, 073803) has full exact exchange at short range, and at long range a share 1/ε∞, by r²SCAN. Elements beyond Ni bring spin–orbit coupling, except beside some lanthanides. Zero-point motion is omitted. On 37 semiconductors without O or Cu, at measured cells, its mean error was 0.16 eV, and plain HSE06's 0.22. Many oxides' gaps are 0.5 to 1 eV too wide. The DFT code gives the permittivity, the screening and the levels. Our own scripts fit the range, and find the band edges, taking levels between the k-mesh's points from a like hybrid of shorter range.", "caveats": ["This hexagonal YAlO₃ follows an early report. A later study finds that compound to hold carbonate."]}, "notes": ["The DFT code calculated the crystal as relaxed in r²SCAN, with no atom moved, and made its orbitals self-consistent in the dielectric-dependent hybrid DD-RSH-CAM. Here its share of exact exchange falls from 100% at short range to 28.2% at long range, and the rest is PBE's. The share is half way down when two electrons are 0.33 Å apart."], "structure": {"cell": {"a": 3.456, "c": 11.365}, "sites": [["Y", "2a", 0, 0, 0], ["Al", "2c", "1/3", "2/3", 0.25], ["O", "2b", 0, 0, 0.25], ["O", "4f", "1/3", "2/3", 0.0916]], "relaxed_in": "r²SCAN", "starting_structure": "a calculated one from the Materials Project"}, "values": {"band_gap_by_DD-RSH-CAM_in_eV": 6.89, "excess_of_the_least_direct_gap_over_the_band_gap_by_DD-RSH-CAM_in_eV": 0.36, "electronic_permittivity_by_r²SCAN": 3.54, "inverse_range_of_the_screening_in_Å⁻¹": 1.44}, "notes_on_the_results": {"notes": ["The share at long range is the inverse of the electronic permittivity, which by perturbation theory in r²SCAN is 3.54, the mean of the principal values 3.43, 3.60 and 3.60.", "The inverse range, μ = 1.44 Å⁻¹, is fitted to the screening, as calculated at 496 wavevectors in the random-phase approximation on r²SCAN's bands.", "Band gap in DD-RSH-CAM, with spin–orbit coupling: 6.89 eV, indirect, from K to Γ. The least direct gap is 7.25 eV, at Γ. Without the coupling the band gap is 6.90 eV."]}, "run_times": {"this_calculation": ["r²SCAN DFPT permittivity and Born charges with their ground state (10 atoms, 98 k-points, 98-point k-mesh for the density and further k-points of its own for the field's response): 20 s on 4 vCPUs (AMD EPYC).", "RPA@r²SCAN dielectric matrix at one q-point with its ground state (10 atoms, 9 k-points, 1,055 empty bands, 150 eV screening cutoff): 8 s on 16 vCPUs (AMD EPYC).", "DD-RSH-CAM single point (10 atoms, 72 k-points): 10 s on 16 vCPUs (AMD EPYC).", "DD-RSH-CAM's screened stand-in single point with band energies (10 atoms, 72 k-points, bands at 1 k-point): 12 s on 16 vCPUs (AMD EPYC).", "r²SCAN+SOC single point with band energies (10 atoms, 72 k-points, with a search for the band edges over many further k-points): 4 s on 16 vCPUs (AMD EPYC).", "DD-RSH-CAM+SOC single point (10 atoms, 72 k-points): 54 s on 16 vCPUs (AMD EPYC).", "Together these used 25 vCPU-minutes."]}}